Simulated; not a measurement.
{"formula": "Sc6FeRu5", "space_group": "Immm", "property": "Mössbauer parameters", "of": {"nucleus": "99Ru"}, "method": {"name": "r²SCAN", "program": "dft", "known_error": "In our tests its isomer shifts missed 11 measured ones by 0.06 mm/s on average, of a range of 1.9."}, "notes": ["The parameters are for atoms at rest. Velocities are for the γ ray of 89.4 keV. The coupling is eQVzz, for the excited level's tabulated quadrupole moment Q of +231 mb (Stone, IAEA, INDC(NDS)-0833, 2021). A site's number counts its element's sites in the structure's order.", "The hyperfine field rests on the calculated magnetic order, leaves out its orbital and dipolar parts, which can be as large, and isn't given as a value. In our tests on two oxides, with parallel spins, it was 0.9 and 2.9 times the measured one.", "The isomer shift is against Ru metal, from the density at the nucleus by a straight line that is fitted to the measured shifts of 11 sites. Four of those are complex ions, which we calculated in salts of our own choice. We haven't compared this nucleus's calculated couplings with measured ones.", "The gradients are those of the magnetic state, whose order, uneven filling of the orbitals or slight distortion can give a site a gradient or an asymmetry that the structure's symmetry forbids.", "Where the asymmetry is near 1, the signs and Vzz's axis say little.", "The remaining notes are on the crystal's structure and ground state.", "r²SCAN puts the magnetic metals Cr, Fe and Co too low in energy beside many of their compounds, so one that has been made can seem unstable, most of all where that element is among its competing phases.", "r²SCAN can give a metal moments that are too large, or that the real one lacks, and can choose the wrong order."], "structure": {"cell": {"a": 4.488, "b": 6.458, "c": 13.613}, "sites": [["Sc", "4g", 0, 0.26, 0], ["Sc", "8l", 0, 0.245, 0.33], ["Fe", "2b", 0, 0.5, 0.5], ["Ru", "2c", 0.5, 0.5, 0], ["Ru", "4i", 0, 0, 0.1611], ["Ru", "4j", 0.5, 0, 0.3322]], "relaxed_in": "r²SCAN", "starting_structure": "a calculated one from the Alexandria database"}, "values": {"sites": {"Ru1": {"isomer_shift_mm_per_s": -0.07, "quadrupole_coupling_mm_per_s": -0.21, "Vzz_1e21_V_per_m2": -2.65, "asymmetry": 0.88, "Vzz_axis": "along c", "contact_hyperfine_field_T": null}, "Ru2": {"isomer_shift_mm_per_s": -0.1, "quadrupole_coupling_mm_per_s": -0.08, "Vzz_1e21_V_per_m2": -1.08, "asymmetry": 0.13, "Vzz_axis": "along b", "contact_hyperfine_field_T": null}, "Ru3": {"isomer_shift_mm_per_s": -0.12, "quadrupole_coupling_mm_per_s": 0.03, "Vzz_1e21_V_per_m2": 0.4, "asymmetry": 0.58, "Vzz_axis": "along a", "contact_hyperfine_field_T": null}}, "mean_isomer_shift_mm_per_s": -0.1}, "ground_state": {"method": "r²SCAN", "program": "dft", "energy_above_hull_meV_per_atom": 33, "magnetic_order": "antiferromagnetic"}, "notes_on_the_results": {"notes": ["At Ru1 the calculation gives a contact hyperfine field of size 0.6 T.", "At Ru2 the calculation gives a contact hyperfine field of size 7.7 T.", "At Ru3 the calculation gives a contact hyperfine field of size 4.2 T.", "By Löwdin's projections, Ru1's d orbitals hold 7.64 electrons, and dxy + dx²−y² − (dxz + dyz)/2 − dz² is +0.02, with z along the axis of Vzz; Ru2's d orbitals hold 7.64 electrons, and dxy + dx²−y² − (dxz + dyz)/2 − dz² is −0.01, with z along the axis of Vzz; Ru3's d orbitals hold 7.63 electrons, and dxy + dx²−y² − (dxz + dyz)/2 − dz² is −0.01, with z along the axis of Vzz. These counts move charge from anions to cations, so they compare only between sites with like neighbours, and to about 0.03 electron. A positive imbalance makes Vzz more positive, but uneven p orbitals, which aren't counted, often outweigh it."]}, "run_times": {"this_property": ["r²SCAN single point with electric field gradients, 2 runs (24 atoms, spin-polarised): 59 s (240 k-points) and 73 s (480 k-points) on 16 vCPUs (AMD EPYC).", "r²SCAN single point (24 atoms, 240 k-points, spin-polarised): 1.8 min on 16 vCPUs (AMD EPYC).", "Together these used 63 vCPU-minutes."]}}